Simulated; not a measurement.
{"formula": "CeO2", "space_group": "Fm-3m", "property": "the optical frequencies, with the atoms that move in each", "method": {"name": "lattice dynamics at Γ, starting from the crystal as relaxed in PBE0", "program": "our DFT code", "run_in": "PBE0", "as_run": ["Our DFT code calculated the vibrations at Γ by perturbation theory in PBE0, for the relaxed crystal."], "in_general": "The harmonic frequencies at the zone centre of the primitive cell are calculated in the ground state's own method and magnetic order, for a metal or an insulator. They leave out the longitudinal shift, anharmonicity and the rest of the zone, so they can't show that a crystal is stable. Against 15 or more crystals' measurements, r²SCAN's and HSE06's highest frequency was typically 2 or 3% off, more if soft. Our DFT code gives the force constants, or VASP the forces on displaced atoms, from which our own scripts take them. The scripts impose the crystal's symmetry and the acoustic sum rule, and find the modes."}, "notes": ["Our DFT code calculated the vibrations at Γ by perturbation theory in PBE0, for the relaxed crystal."], "structure": {"cell": {"a": 5.396}, "sites": [["Ce", "4a", 0, 0, 0], ["O", "8c", 0.25, 0.25, 0.25]], "relaxed_in": "PBE0", "starting_structure": "a measured one from the Crystallography Open Database"}, "values": {"lowest_optical_vibration_at_Γ_in_cm⁻¹": 266, "highest_vibration_at_Γ_without_the_longitudinal_shift_in_cm⁻¹": 451}, "notes_on_the_results": {"notes": ["Optical vibrations at Γ in cm⁻¹, each with the element that has the largest share of its kinetic energy: 266 (×3, 81% O), 451 (×3, 100% O). In a polar crystal these are the transverse frequencies.", "Each element's frequency in cm⁻¹, if one of its atoms moved in every primitive cell, all in step, with the other atoms held, as a root mean square over sites and directions: Ce 115 and O 361. That leaves out the forces between an atom and its own copies, the nearest 3.8 Å away, so an atom that moved alone could be far faster. The root mean square of all the frequencies at Γ, with the three acoustic ones as zero, is 302 cm⁻¹."]}, "run_times": {"this_calculation": ["Our DFT code, PBE0 DFPT Γ-point phonons with their ground state (3 atoms, 7×7×7 k-mesh): 67 s on 16 vCPUs (AMD EPYC)."]}}